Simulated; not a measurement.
{"title": "Selective deposition: binding and first reactions of BuNH₂ [butylamine] on amorphous Al₂O₃ with 7.2 OH per nm²", "notation": "A star marks what is bound to the surface.", "series": [{"series": "Selective deposition: BuNH₂ [butylamine] on each surface", "what_changes": "the surface"}, {"series": "Selective deposition: each inhibitor on amorphous Al₂O₃ with 7.2 OH per nm²", "what_changes": "the inhibitor"}], "method": {"slab": "The slab was cut from a glass that the learned potential PET-MAD-S 1.6 quenched from the melt, and that r²SCAN+rVV10 relaxed to zero stress. Its lower part is held, and carries three split water molecules. That potential placed the water, and annealed the slab, and r²SCAN+rVV10 then chose among several forms. For this record DFT relaxed all but the 52 held atoms of the slab's 111 (Al₃₆H₁₄O₆₁), in a periodic cell of 10.36 by 10.70 Å at 90° (1.11 nm²) that is 32.5 Å high.", "dft": "Plane-wave PAW DFT, with a cutoff of 540 eV (around which the plane waves fade out), the Γ point alone, Gaussian smearing of 0.01 eV and a dipole correction. Each gas is one molecule in a box, at the same cutoff. Structures were converged on r²SCAN+rVV10's own forces, to 0.03 eV/Å unless a doubt says otherwise, by our optimiser, in which a learned potential only chooses the next point. Each energy is then a single point with a search for lower electronic states, magnetic ones included. The values in HSE06-D3(BJ), optB88-vdW, rev-vdW-DF2 and ωB97M-V are such single points on r²SCAN+rVV10's structures, and not those methods' own minima or saddles.", "search_for_poses": "Poses of the whole molecule were proposed by the learned potential PET-MAD-S 1.6.0 and another learned potential, from 240 starts and by brief heating. DFT relaxed 6 of the lowest. The bound state is the lowest that stayed whole, of those and of the reactions' own starts, and a lower one may exist.", "search_for_reactions": "The sorts of reaction were chosen by rule, from the molecule's groups and the face's sites. Each was searched with the potential PET-MAD (PET-MAD-S 1.6, learned from r²SCAN without spin), with D3(BJ) added, from many docked starts at a few sites of each kind and from the lowest poses, by climbing from half-made bonds and by driving them. A second search with a learned potential proposed further paths. DFT followed the likeliest paths of the likeliest sorts, going by their tops and by how firmly their products are held. A product is its own path's, and a lower one may lie at another site. A saddle has a negative curvature in DFT, and was followed down on both sides. No barrier was searched for between the gas, the bound state and a path's own start. A lower path, or another reaction altogether, may exist.", "warnings": "The optimiser's points go through the program's interface for dynamics, which can warn of a trajectory's energy whenever the search jumps to an unrelated structure. A real change of electronic state at a given structure shows against its single point, and is then listed as a doubt.", "states": "All of these are r²SCAN+rVV10's, unless a key names another method. An atom's number is its place in the cell, and a bonded neighbour is any atom within about 1.3 times the sum of the covalent radii, which at a saddle can be a mere contact. Energies count from the surface before the step, with any arriving gas far away. An imaginary wavenumber is from DFT's curvature along a direction that the optimiser's model gave, so its size is a lower limit. A slab's gap and edges are those of the whole thin slab at its k-points, surface states and underside included, so they aren't the material's own. Where a molecule has no bound empty level, its LUMO is a state of its box. The dipole is the whole cell's, and is positive where its positive end is on top. Lists of vibrations hold the other atoms still, and so can give a smaller imaginary one. Positions are those of the molecule and the atoms that hold it, with the vacuum along +z."}, "known_errors": ["This method's transition states missed our check against measurements: r²SCAN+rVV10 put 18 of 19, mostly of small molecules on silicon and metals, lower against the gas than experiments do, and was off by 0.38 eV on average (76% of their mean size, or 3.7 decades in a rate at 250 °C), and rev-vdW-DF2 by 0.30 eV (59%). A second check judged r²SCAN+rVV10's mean errors by pass marks that we fixed beforehand. Its measurements are mostly of small molecules, and its desorptions mostly of weakly bound ones, near 200 K. The 55 free-energy barriers to desorption from metals were 22% off, mostly too high, which passes, but is no better than guessing one value for all (rev-vdW-DF2 was 30% off, mostly too low, and misses). Without Au and Ag r²SCAN+rVV10's error is 32%, which would miss. The 31 on bare oxides and graphite were 18% off, which passes (rev-vdW-DF2 was 29% off, and misses). The 20 prefactors of desorption were 1.5 decades off, mostly too high, which only just passes, but is no better than guessing one value for all. The 16 free-energy barriers to a first reaction on metals were 26% off, mostly too low, which misses (rev-vdW-DF2 was 26% off, mostly too low, and misses). The 14 free-energy barriers to a layer's decomposition on metals were 51% off, mostly too high, which misses, and is no better than guessing one value for all (rev-vdW-DF2 was 50% off, and misses). The worst was four times too high, in a perfect layer that left its fragments no free site, and 3 more layers gave no value. The 10 chances that a precursor reacts at a collision were 4.2 decades off, too high in 8, which misses, and is no better than guessing one value for all (rev-vdW-DF2 was 4.0 decades off, too high in 8, and misses). About half of those references are our estimates from the dose that saturates a face, whereas the calculation is for its best site. The 12 chances that H₂ or CH₄ reacts at a collision with a metal were 1.6 decades off, too high in 12, which passes (rev-vdW-DF2 was 1.0 decades off, too high in 10, and passes). The 43 full layers' densities were 27% off, which misses. On metals the outcome was right for 42 of 43 molecules that react on heating, and 18 of 27 that leave whole, which misses. Another 5 of its slowest cases hadn't ended. No rate was checked for a precursor of Mo, Ru or Hf, on a native oxide, or for any precursor on a layer.", "In r²SCAN+rVV10, 39 bound states moved by 0.02 eV on average (1% of the binding), and by 0.2 eV at most. The tops of 34 fastest reactions moved by 0.11 eV (11% of the barrier): four were lower by 0.1 to 0.5 eV, and three were higher, the worst by 0.8 and 1.2 eV. Once a slower reaction's top fell by 0.5 eV, which made it the fastest. Both searches share their potentials and their rules for sites, so they can miss the same path.", "Outside the rates, energies are electronic ones, extrapolated to no smearing, with no zero-point, thermal or entropy terms and no spin–orbit coupling. They hold for this slab and coverage, and the slab's size wasn't varied for this case.", "The face is one ideal slab, without steps, defects or impurities other than any that its description names, and it carries one such molecule in each cell.", "These are calculated steps on ideal slabs, and no forecast of whether or where a film grows, even where the methods agree. A rule that we built on such steps called 22 of 50 published cases of selective deposition rightly (44%), where always saying “no selectivity” gets 25.", "The Al₂O₃ slab isn't in its lowest form. The values here count from the slab as it was prepared, unless they say otherwise."], "doubts": ["This is one patch of 1.1 nm² of one glass, whose sites differ from each other and from other patches'."], "binding": {"value": {"quantity": "adsorption energy, which is negative where it binds. With its sign turned it's the barrier to desorption, if none lies in the way of adsorption", "eV": {"r²SCAN+rVV10": -1.68, "HSE06-D3(BJ)": -1.69, "optB88-vdW": -1.78, "rev-vdW-DF2": -1.57, "ωB97M-V": -1.73}, "agreement": "The slab's 5 methods with dispersion agree on the sign, and span 0.21 eV, or 12% of r²SCAN+rVV10's value."}, "relaxed_poses_above_the_lowest_in_r²SCAN+rVV10_eV": "0.00, 0.00, 0.02, 0.50, 0.55, 0.65. These are the relaxations' own energies, before any search for a lower magnetic state.", "held_by": "1 bond between its N and the face's Al", "shortest_distances_Å": {"its N to the face's Al": 2.06}, "states": {"the surface alone": {"bonded_neighbours_Å": {"Al89": "O90 1.82, O81 1.85, O71 1.85, O56 1.88, O78 1.93"}, "bader_charges_e": {"Al89": 2.59}, "gap_eV": {"r²SCAN+rVV10": 4.59, "HSE06-D3(BJ)": 5.68}, "band_edges_from_the_vacuum_eV": {"r²SCAN+rVV10": {"highest_filled": -6.72, "lowest_empty": -2.14}, "HSE06-D3(BJ)": {"highest_filled": -7.6, "lowest_empty": -1.92}}, "dipole_e_Å": -0.24}, "the free molecule": {"bonded_neighbours_Å": {"N116": "H126 1.01, H127 1.01, C115 1.46", "H126": "N116 1.01"}, "bader_charges_e": {"N116": -1.04, "H126": 0.34}, "homo_lumo_gap_eV": {"r²SCAN+rVV10": 5.47, "HSE06-D3(BJ)": 5.94}}, "the bound molecule": {"bonded_neighbours_Å": {"Al89": "O90 1.83, O81 1.88, O71 1.89, O78 1.97, O56 2.13, N116 2.06", "N116": "H126 1.02, H127 1.02, C115 1.49, Al89 2.06", "H126": "N116 1.02"}, "bader_charges_e": {"Al89": 2.6, "N116": -1.18, "H126": 0.4, "sum over the atoms from the gas": 0.03}, "gap_eV": {"r²SCAN+rVV10": 4.63, "HSE06-D3(BJ)": 5.69}, "dipole_e_Å": 0.21}}, "vibrations": {"method": "r²SCAN+rVV10, harmonic, with imaginary wavenumbers written as negative", "moving_atoms": "C4H11N", "zero_point_energy_less_the_reactants_eV": 0.1, "wavenumbers_per_cm": [3503, 3431, 3097, 3083, 3073, 3059, 3037, 3008, 3006, 2996, 2963, 1625, 1515, 1500, 1493, 1491, 1479, 1418, 1394, 1376, 1341, 1333, 1309, 1282, 1226, 1219, 1109, 1090, 1064, 1053, 981, 946, 908, 814, 756, 627, 434, 407, 370, 259, 227, 187, 179, 108, 96, 77, 63, 22]}, "positions_Å": "O56 8.59 5.93 13.54; O71 8.95 6.80 15.95; O78 6.47 7.15 14.87; O81 6.03 4.70 14.88; Al89 7.59 5.62 15.39; O90 8.64 4.12 15.42; C112 3.83 1.83 17.92; C113 4.01 3.34 18.04; C114 5.45 3.76 17.79; C115 5.62 5.27 17.80; N116 6.98 5.68 17.35; H117 4.13 1.50 16.92; H118 4.43 1.29 18.65; H119 2.78 1.54 18.06; H120 3.37 3.83 17.30; H121 3.68 3.68 19.03; H122 5.75 3.40 16.80; H123 6.11 3.31 18.54; H124 4.90 5.73 17.12; H125 5.43 5.67 18.80; H126 7.13 6.66 17.61; H127 7.69 5.16 17.87"}, "reactions": [{"sort": "condensation of its N–H with the face's O–H group", "equation": "OH* + BuNH₂ → C₄H₁₀N* + H₂O", "reacting_bonds": {"where_the_path's_search_began": "in place of an OH bonded to one Al", "bonds_to_form": ["H126–O106", "Al75–N116"], "bonds_to_break": ["N116–H126"], "bonds_free_to_break_or_stay": ["Al75–O106"]}, "outcome": "One saddle was found on the path. The product has a lower form, which a learned potential found and DFT relaxed, and the way to it wasn't calculated.", "values": [{"quantity": "barrier, from the bound molecule to the highest saddle", "eV": {"r²SCAN+rVV10": 1.69, "HSE06-D3(BJ)": 1.69, "optB88-vdW": 1.69, "rev-vdW-DF2": 1.64, "ωB97M-V": 1.8}, "agreement": "The slab's 5 methods with dispersion span 0.16 eV, or 9% of r²SCAN+rVV10's value."}, {"quantity": "energy of the highest saddle, from the reactants apart", "eV": {"r²SCAN+rVV10": 0.02, "HSE06-D3(BJ)": 0.0, "optB88-vdW": -0.09, "rev-vdW-DF2": 0.06, "ωB97M-V": 0.06}, "agreement": "The slab's 5 methods with dispersion disagree on the sign, and span 0.15 eV."}, {"quantity": "reaction energy with all the products on the surface, from the reactants apart", "eV": {"r²SCAN+rVV10": -0.31, "HSE06-D3(BJ)": -0.36, "optB88-vdW": -0.42, "rev-vdW-DF2": -0.29, "ωB97M-V": -0.3}, "agreement": "The slab's 5 methods with dispersion agree on the sign, and span 0.13 eV, or 42% of r²SCAN+rVV10's value."}, {"quantity": "reaction energy with the by-product in the gas, from the reactants apart", "eV": {"r²SCAN+rVV10": 0.5, "HSE06-D3(BJ)": 0.39, "optB88-vdW": 0.35, "rev-vdW-DF2": 0.47, "ωB97M-V": 0.41}, "agreement": "The slab's 5 methods with dispersion agree on the sign, and span 0.15 eV, or 30% of r²SCAN+rVV10's value."}, {"quantity": "the same, with the product in its settled form", "eV": {"r²SCAN+rVV10": 0.32, "HSE06-D3(BJ)": 0.21, "optB88-vdW": 0.19, "rev-vdW-DF2": 0.32, "ωB97M-V": 0.23}, "agreement": "The slab's 5 methods with dispersion agree on the sign, and span 0.13 eV, or 41% of r²SCAN+rVV10's value."}, {"quantity": "desorption energy of the by-product, which includes the surface's relaxation afterwards, with no barrier searched for", "eV": {"r²SCAN+rVV10": 0.81, "HSE06-D3(BJ)": 0.75, "optB88-vdW": 0.77, "rev-vdW-DF2": 0.76, "ωB97M-V": 0.71}, "agreement": "The slab's 5 methods with dispersion agree on the sign, and span 0.10 eV, or 12% of r²SCAN+rVV10's value."}], "states": [{"state": "the path's start", "is": "a minimum", "energy_eV": -0.79, "lengths_Å": {"H126–O106": 2.31, "Al75–N116": 2.07, "N116–H126": 1.02, "Al75–O106": 1.79}, "bonded_neighbours_Å": {"Al75": "O90 1.79, O106 1.79, O100 1.88, O77 2.02, N116 2.07", "O106": "H107 0.96, Al75 1.79", "N116": "H126 1.02, H127 1.02, C115 1.49, Al75 2.07", "H126": "N116 1.02"}, "bader_charges_e": {"Al75": 2.58, "O106": -1.41, "N116": -1.22, "H126": 0.39, "sum over the atoms from the gas": 0.0}, "gap_eV": {"r²SCAN+rVV10": 4.54, "HSE06-D3(BJ)": 5.64}, "dipole_e_Å": 0.08, "other_bonds_since_the_reactants": "Al75–O79 parted"}, {"state": "the saddle", "is": "a saddle", "energy_eV": 0.02, "lengths_Å": {"H126–O106": 1.13, "Al75–N116": 1.92, "N116–H126": 1.43, "Al75–O106": 2.08}, "angles_deg": {"N116–H126–O106": 140, "Al75–O106–H126": 72, "H126–N116–Al75": 73, "O106–Al75–N116": 74}, "imaginary_wavenumber_per_cm": 522, "bonded_neighbours_Å": {"Al75": "O90 1.78, O100 1.86, O77 1.94, O106 2.08, N116 1.92", "O106": "H107 0.96, H126 1.13, Al75 2.08", "N116": "H127 1.02, C115 1.46, Al75 1.92", "H126": "O106 1.13"}, "bader_charges_e": {"Al75": 2.58, "O106": -1.29, "N116": -1.42, "H126": 0.58}, "gap_eV": {"r²SCAN+rVV10": 3.89, "HSE06-D3(BJ)": 4.8}, "dipole_e_Å": 0.01, "other_bonds_since_the_reactants": "Al75–O79 parted"}, {"state": "the path's end", "is": "a minimum", "energy_eV": -0.31, "lengths_Å": {"H126–O106": 1.02, "Al75–N116": 1.85, "N116–H126": 1.7, "Al75–O106": 3.42}, "bonded_neighbours_Å": {"Al75": "O90 1.78, O77 1.85, O100 1.89, O79 2.19, N116 1.85", "O106": "H107 0.96, H126 1.02", "N116": "H127 1.01, C115 1.47, Al75 1.85", "H126": "O106 1.02"}, "bader_charges_e": {"Al75": 2.57, "O106": -1.24, "N116": -1.44, "H126": 0.61}, "gap_eV": {"r²SCAN+rVV10": 3.68, "HSE06-D3(BJ)": 4.58}, "dipole_e_Å": -0.04}, {"state": "the surface after the step", "is": "a minimum", "lengths_Å": {"Al75–N116": 1.81}, "bonded_neighbours_Å": {"Al75": "O90 1.78, O77 1.86, O100 1.90, O79 2.24, N116 1.81", "N116": "H127 1.01, C115 1.46, Al75 1.81"}, "bader_charges_e": {"Al75": 2.57, "N116": -1.48}, "gap_eV": {"r²SCAN+rVV10": 2.84, "HSE06-D3(BJ)": 3.73}, "band_edges_from_the_vacuum_eV": {"r²SCAN+rVV10": {"highest_filled": -4.83, "lowest_empty": -1.99}, "HSE06-D3(BJ)": {"highest_filled": -5.5, "lowest_empty": -1.77}}, "dipole_e_Å": -0.15}, {"state": "the leaving gas", "is": "a molecule of H₂O", "lengths_Å": {"H126–O106": 0.96}, "bonded_neighbours_Å": {"O106": "H107 0.96, H126 0.96", "H126": "O106 0.96"}, "bader_charges_e": {"O106": -1.13, "H126": 0.57}, "homo_lumo_gap_eV": {"r²SCAN+rVV10": 7.22, "HSE06-D3(BJ)": 7.97}}, {"state": "the settled product", "bonded_neighbours_Å": {"Al75": "O90 1.78, O77 1.87, O100 1.90, O79 2.26, N116 1.79", "N116": "H127 1.01, C115 1.45, Al75 1.79"}, "bader_charges_e": {"Al75": 2.57, "N116": -1.5}, "gap_eV": {"r²SCAN+rVV10": 2.79, "HSE06-D3(BJ)": 3.69}, "dipole_e_Å": -0.11}], "vibrations_at_its_top": {"method": "r²SCAN+rVV10, harmonic, with imaginary wavenumbers written as negative", "moving_atoms": "C4H12AlNO", "zero_point_energy_less_the_reactants_eV": -0.05, "wavenumbers_per_cm": [3819, 3472, 3079, 3067, 3050, 3032, 3017, 3011, 2992, 2990, 2901, 1783, 1594, 1504, 1496, 1477, 1477, 1460, 1404, 1392, 1384, 1372, 1330, 1319, 1271, 1225, 1140, 1117, 1102, 1055, 985, 941, 877, 828, 773, 758, 746, 680, 647, 570, 513, 482, 398, 351, 301, 262, 254, 231, 166, 156, 130, 107, 95, 60, 43, 26, -509]}, "positions_Å": {"the saddle": "Al75 9.06 2.55 16.13; O77 9.38 1.05 14.95; O90 8.70 4.10 15.32; O100 7.68 1.38 16.58; O106 8.68 3.38 17.99; H107 8.68 4.34 17.98; C112 15.04 2.04 18.45; C113 13.76 2.07 17.62; C114 12.62 1.27 18.23; C115 11.40 1.19 17.31; N116 10.71 2.46 17.09; H117 15.81 2.67 18.00; H118 14.86 2.40 19.46; H119 15.42 1.02 18.53; H120 13.46 3.11 17.46; H121 13.97 1.68 16.62; H122 12.32 1.71 19.19; H123 12.96 0.25 18.42; H124 11.73 0.73 16.36; H125 10.68 0.48 17.74; H126 9.76 3.05 17.97; H127 11.38 3.16 16.78", "the surface after the step": "Al75 9.20 2.51 15.89; O77 9.39 0.94 14.91; O79 10.68 2.92 14.26; O90 8.67 4.13 15.37; O100 7.65 1.55 16.42; C112 14.76 2.46 18.84; C113 13.53 2.55 17.94; C114 12.53 1.43 18.21; C115 11.42 1.35 17.17; N116 10.46 2.44 17.19; H117 15.48 3.26 18.62; H118 14.49 2.55 19.89; H119 15.26 1.50 18.71; H120 13.06 3.53 18.06; H121 13.84 2.51 16.89; H122 12.08 1.55 19.20; H123 13.06 0.47 18.20; H124 11.93 1.24 16.18; H125 10.88 0.40 17.31; H127 10.92 3.32 17.42"}}, {"sort": "scission of its N–H bond", "equation": "BuNH₂ → C₄H₁₀N* + H*, by N–H scission", "reacting_bonds": {"where_the_path's_search_began": "with the molecule's H brought to an O atom bonded to three Al, and its N to an Al atom bonded to five O, across the bond between those", "bonds_to_form": ["H126–O78", "N116–Al89"], "bonds_to_break": ["N116–H126"], "bonds_free_to_break_or_stay": ["O78–Al89"]}, "outcome": "One saddle was found on the path.", "values": [{"quantity": "barrier, from the bound molecule to the highest saddle", "eV": {"r²SCAN+rVV10": 1.41, "HSE06-D3(BJ)": 1.43, "optB88-vdW": 1.32, "rev-vdW-DF2": 1.3, "ωB97M-V": 1.45}, "agreement": "The slab's 5 methods with dispersion span 0.15 eV, or 11% of r²SCAN+rVV10's value."}, {"quantity": "energy of the highest saddle, from the reactants apart", "eV": {"r²SCAN+rVV10": -0.26, "HSE06-D3(BJ)": -0.25, "optB88-vdW": -0.46, "rev-vdW-DF2": -0.27, "ωB97M-V": -0.29}, "agreement": "The slab's 5 methods with dispersion agree on the sign, and span 0.21 eV, or 81% of r²SCAN+rVV10's value."}, {"quantity": "reaction energy with all the products on the surface, from the reactants apart", "eV": {"r²SCAN+rVV10": -0.3, "HSE06-D3(BJ)": -0.29, "optB88-vdW": -0.54, "rev-vdW-DF2": -0.31, "ωB97M-V": -0.41}, "agreement": "The slab's 5 methods with dispersion agree on the sign, and span 0.25 eV, or 83% of r²SCAN+rVV10's value."}], "states": [{"state": "the saddle", "is": "a saddle", "energy_eV": -0.26, "lengths_Å": {"H126–O78": 1.05, "N116–Al89": 1.86, "N116–H126": 1.72, "O78–Al89": 2.68}, "angles_deg": {"N116–H126–O78": 148, "Al89–O78–H126": 57, "H126–N116–Al89": 80, "O78–Al89–N116": 69}, "imaginary_wavenumber_per_cm": 72, "bonded_neighbours_Å": {"O78": "H126 1.05, Al72 1.79, Al65 1.79", "Al89": "O90 1.75, O71 1.84, O81 1.86, N116 1.86", "N116": "H127 1.01, C115 1.47, Al89 1.86", "H126": "O78 1.05"}, "bader_charges_e": {"O78": -1.57, "Al89": 2.57, "N116": -1.44, "H126": 0.61, "sum over the atoms from the gas": -0.13}, "gap_eV": {"r²SCAN+rVV10": 4.17, "HSE06-D3(BJ)": 5.06}, "dipole_e_Å": 0.02, "other_bonds_since_the_reactants": "O56–Al89 parted"}, {"state": "the path's end", "is": "a minimum", "energy_eV": -0.3, "lengths_Å": {"H126–O78": 0.97, "N116–Al89": 1.79, "N116–H126": 3.38, "O78–Al89": 2.96}, "bonded_neighbours_Å": {"O78": "H126 0.97, Al65 1.80, Al72 1.81", "Al89": "O90 1.75, O71 1.84, O81 1.86, N116 1.79", "N116": "H127 1.01, C115 1.46, Al89 1.79", "H126": "O78 0.97"}, "bader_charges_e": {"O78": -1.51, "Al89": 2.57, "N116": -1.51, "H126": 0.64, "sum over the atoms from the gas": -0.18}, "gap_eV": {"r²SCAN+rVV10": 3.15, "HSE06-D3(BJ)": 4.05}, "dipole_e_Å": -0.1, "other_bonds_since_the_reactants": "O56–Al89 parted"}]}], "rates": {"about": "Rates are by transition-state theory, from each named method's energies on r²SCAN+rVV10's structures, with a value for each temperature. The spread is the range of the methods' logarithms. rev-vdW-DF2 and optB88-vdW are close kin, so their agreement shows little. Gases are ideal, with their translation, rigid rotation, symmetry number and spin. Calculated vibrations are r²SCAN+rVV10's harmonic ones, of the whole molecule and of the surface's light atoms that it engages. A small imaginary one counts as real, and any under 50 cm⁻¹ is raised to that. Estimated vibrations come from a rule of ours, which turns a gas's rigid motions into soft vibrations and is fitted to calculated ones, so their prefactors are only typical ones. On 919 calculated states, most of them outside that fit, it misses the free energy's thermal part by 12% on average (about 13-fold in a rate at 280 °C), and by far more with bulky ligands, so it's shifted to match a like calculated state where there is one. Every site is taken to cover 0.2 nm², to match the calculated one, to ignore its neighbours and to trap each molecule that strikes it while it's empty. Desorption follows from that by detailed balance. “At once” marks a constant over kT/h, about 10¹³ s⁻¹, where this theory fails and no spread is given. A reaction's rate is how fast an unreacted site is converted for good, if that were its only reaction. A product can fall back until its by-product leaves, or until a further step uses it up, which is assumed to take a second. Only the time that a site spends unreacted is counted, so a rate can exceed that step's. The rate includes the wait for a molecule, so it can't exceed the collisions, and methods that all reach that limit may still differ on the barrier. Tunnelling, other conformers and a weakly bound molecule's free gliding are left out, so the spread isn't the whole error. These are single steps on an ideal face, and not rates of growth.", "celsius": [150, 250, 350, 450], "gas_pressure_Pa": 10, "log10_collisions_with_a_site_per_second": [4.5, 4.4, 4.4, 4.4], "the_whole_molecule": {"vibrations": "calculated", "entropy_of_adsorption_J_per_mol_K_at_250_C_and_1_bar": -193, "desorption": {"log10_prefactor_per_second_at_250_C": 18.3, "arrhenius_activation_energy_eV_at_250_C": {"r²SCAN+rVV10": 1.53, "rev-vdW-DF2": 1.43, "optB88-vdW": 1.64, "HSE06-D3(BJ)": 1.54, "ωB97M-V": 1.59}, "log10_rate_constant_per_second": {"r²SCAN+rVV10": [0.0, 3.5, 5.9, 7.6], "rev-vdW-DF2": [1.2, 4.5, 6.7, 8.3], "optB88-vdW": [-1.3, 2.5, 5.0, 6.8], "HSE06-D3(BJ)": [-0.1, 3.4, 5.8, 7.5], "ωB97M-V": [-0.7, 2.9, 5.4, 7.1], "spread": [2.5, 2.0, 1.7, 1.5]}}, "log10_share_of_sites_taken_if_it_did_not_react": {"r²SCAN+rVV10": [0.0, 0.0, -1.5, -3.2], "rev-vdW-DF2": [0.0, -0.3, -2.3, -3.9], "optB88-vdW": [0.0, 0.0, -0.7, -2.4], "HSE06-D3(BJ)": [0.0, 0.0, -1.4, -3.1], "ωB97M-V": [0.0, 0.0, -1.0, -2.8], "spread": [0.0, 0.3, 1.6, 1.5]}}, "reactions": [{"equation": "OH* + BuNH₂ → C₄H₁₀N* + H₂O", "vibrations": "calculated", "over_its_transition_state_from_the_bound_molecule": {"log10_prefactor_per_second_at_250_C": 12.9, "arrhenius_activation_energy_eV_at_250_C": {"r²SCAN+rVV10": 1.55, "rev-vdW-DF2": 1.5, "optB88-vdW": 1.55, "HSE06-D3(BJ)": 1.55, "ωB97M-V": 1.66}, "log10_rate_constant_per_second": {"r²SCAN+rVV10": [-2.1, 0.3, 2.0], "rev-vdW-DF2": [-5.0, -1.6, 0.7, 2.4], "optB88-vdW": [-2.1, 0.3, 2.1], "HSE06-D3(BJ)": [-2.0, 0.3, 2.1], "ωB97M-V": [-6.9, -3.1, -0.6, 1.3]}}, "log10_reverse_rate_constant_per_second": {"r²SCAN+rVV10": [9.5, 10.1, 10.5, 10.8], "rev-vdW-DF2": [9.1, 9.7, 10.2, 10.5], "optB88-vdW": [9.4, 10.0, 10.4, 10.7], "HSE06-D3(BJ)": [9.0, 9.7, 10.2, 10.5], "ωB97M-V": [9.0, 9.7, 10.1, 10.5], "spread": [0.5, 0.4, 0.4, 0.3]}, "desorption_of_its_by_product": {"log10_prefactor_per_second_at_250_C": 16.5, "arrhenius_activation_energy_eV_at_250_C": {"r²SCAN+rVV10": 0.71, "rev-vdW-DF2": 0.66, "optB88-vdW": 0.67, "HSE06-D3(BJ)": 0.65, "ωB97M-V": 0.61}, "log10_rate_constant_per_second": {"r²SCAN+rVV10": [8.0, 9.7, 10.8, 11.5], "rev-vdW-DF2": [8.6, 10.1, 11.2, 11.9], "optB88-vdW": [8.5, 10.1, 11.1, 11.8], "HSE06-D3(BJ)": [8.7, 10.2, 11.2, 12.0], "ωB97M-V": [9.2, 10.6, 11.6, 12.2], "spread": [0.9, 0.8, 0.7]}}, "log10_chance_that_a_colliding_molecule_reacts_before_it_leaves": {"rev-vdW-DF2": [-6.8, -6.0, -5.9], "optB88-vdW": [-5.3, -4.8, -4.8, -4.8], "HSE06-D3(BJ)": [-5.9, -5.5, -5.4], "ωB97M-V": [-6.4, -6.1, -6.0, -5.8]}, "log10_rate_per_site_per_second_if_it_were_the_only_reaction": {"rev-vdW-DF2": [-2.1, -1.6, -1.5], "optB88-vdW": [-6.6, -2.4, -0.5, -0.4], "HSE06-D3(BJ)": [-6.0, -2.2, -1.1, -1.1], "ωB97M-V": [-3.2, -1.6, -1.5]}}, {"equation": "BuNH₂ → C₄H₁₀N* + H*, by N–H scission", "note": "By r²SCAN+rVV10 at 150 °C its product mostly falls back, so its rate rests on the assumed further step, and would be higher if that is quicker.", "vibrations": "calculated and estimated", "over_its_transition_state_from_the_bound_molecule": {"log10_prefactor_per_second_at_250_C": 12.9, "log10_rate_constant_per_second": {"r²SCAN+rVV10": [-3.0, 0.1, 2.1, 3.6], "rev-vdW-DF2": [-1.6, 1.1, 3.0, 4.4], "optB88-vdW": [-1.9, 0.9, 2.8, 4.2], "HSE06-D3(BJ)": [-3.2, -0.1, 2.0, 3.5], "ωB97M-V": [-3.3, -0.3, 1.9, 3.4], "spread": [1.7, 1.1, 1.0]}}, "log10_rate_per_site_per_second_if_it_were_the_only_reaction": {"r²SCAN+rVV10": [-15.1, -12.3, -11.8, -12.2], "rev-vdW-DF2": [-13.8, -11.5, -11.7, -12.1], "optB88-vdW": [-13.6, -11.1, -10.0, -10.5], "HSE06-D3(BJ)": [-15.4, -12.5, -12.0, -12.3], "ωB97M-V": [-14.6, -11.9, -11.0, -11.5], "spread": [1.8, 2.0, 1.8]}}]}, "run_times": ["placing of the adsorbate's starts, by geometry alone: 4 s on 4 vCPUs (AMD EPYC).", "relaxations with a learned potential, and not DFT, 2 runs (127 atoms): 2 to 31 s each on one shared H100.", "anneals by molecular dynamics, and relaxations with a learned potential, and not DFT, 3 runs (124 to 127 atoms): 20 to 65 s each on one shared H100.", "search for poses with the learned potential PET-MAD-S 1.6.0 and D3 (127 atoms): 1,658 s on 16 vCPUs (AMD EPYC).", "r²SCAN+rVV10 relaxation, with the learned potential PET-MAD choosing the steps, 12 runs (111 to 127 atoms): 35 to 97 s each on 16 vCPUs (AMD EPYC, Intel Xeon).", "r²SCAN+rVV10 single point, with a search for lower electronic states, 13 runs (111 to 127 atoms): 40 to 87 s each on 16 vCPUs (AMD EPYC, Intel Xeon).", "r²SCAN+rVV10 relaxation of a molecule in the DFT code, with the learned potential PET-MAD choosing the steps, 2 runs (3 to 16 atoms): 28 to 32 s each on 8 vCPUs (AMD EPYC, Intel Xeon).", "r²SCAN+rVV10 single point of a molecule in the DFT code, with a search for lower electronic states, 2 runs (3 to 16 atoms): 25 to 31 s each on 8 vCPUs (AMD EPYC, Intel Xeon).", "search for the step's paths with the learned potential PET-MAD and D3(BJ), 2 runs (127 atoms): 7,737 to 9,708 s each on 16 vCPUs (AMD EPYC).", "first guesses at the step's saddles with the learned potential PET-MAD and D3(BJ), 2 runs (127 atoms): 538 to 583 s each on 16 vCPUs (AMD EPYC).", "searches for saddles and their ends with a learned potential, and not DFT, 6 runs (127 atoms): 16 to 387 s each on one shared H100.", "turning groups about their bonds, with no energies, 2 runs: 4 s each on 4 vCPUs (AMD EPYC).", "checks of the proposed structures with the learned potential PET-MAD and D3(BJ), 2 runs (127 atoms): 438 to 1,690 s each on 8 vCPUs (AMD EPYC).", "r²SCAN+rVV10 search for saddles and their ends in the DFT code, with the learned potential PET-MAD choosing the steps, 2 runs (127 atoms): 1,325 to 1,606 s each on 16 vCPUs (AMD EPYC).", "rev-vdW-DF2 single point of a molecule in the DFT code, with a search for lower electronic states, 2 runs (3 to 16 atoms): 14 to 31 s each on 8 vCPUs (AMD EPYC, Intel Xeon).", "optB88-vdW single point of a molecule in the DFT code, with a search for lower electronic states, 2 runs (3 to 16 atoms): 25 to 30 s each on 8 vCPUs (AMD EPYC, Intel Xeon).", "HSE06-D3(BJ) single point of a molecule in the DFT code, with a search for lower electronic states, 2 runs (3 to 16 atoms): 27 to 38 s each on 8 vCPUs (AMD EPYC, Intel Xeon).", "ωB97M-V single point of a molecule in the DFT code, with a search for lower electronic states, 2 runs (3 to 16 atoms): 55 to 83 s each on 8 vCPUs (AMD EPYC, Intel Xeon).", "rev-vdW-DF2 single point, with a search for lower electronic states, 3 runs (111 to 127 atoms): 29 to 64 s each on 16 vCPUs (AMD EPYC, Intel Xeon).", "optB88-vdW single point, with a search for lower electronic states, 3 runs (111 to 127 atoms): 49 to 63 s each on 16 vCPUs (AMD EPYC, Intel Xeon).", "HSE06-D3(BJ) single point, with a search for lower electronic states, 3 runs (111 to 127 atoms): 14 to 16 s each on one H200.", "ωB97M-V single point, with a search for lower electronic states, 3 runs (111 to 127 atoms): 21 to 27 s each on one H200.", "rev-vdW-DF2 single points on 3 structures in the DFT code, with a search for lower electronic states (127 atoms): 191 s on 16 vCPUs (Intel Xeon).", "optB88-vdW single points on 3 structures in the DFT code, with a search for lower electronic states (127 atoms): 217 s on 16 vCPUs (AMD EPYC).", "HSE06-D3(BJ) single points on 3 structures in the DFT code, with a search for lower electronic states (127 atoms): 52 s on one H200.", "ωB97M-V single points on 3 structures in the DFT code, with a search for lower electronic states (127 atoms): 79 s on one H200.", "rev-vdW-DF2 single points on 4 structures in the DFT code, with a search for lower electronic states (127 atoms): 191 s on 16 vCPUs (AMD EPYC).", "optB88-vdW single points on 4 structures in the DFT code, with a search for lower electronic states (127 atoms): 224 s on 16 vCPUs (AMD EPYC).", "HSE06-D3(BJ) single points on 4 structures in the DFT code, with a search for lower electronic states (127 atoms): 46 s on one H200.", "ωB97M-V single points on 4 structures in the DFT code, with a search for lower electronic states (127 atoms): 116 s on one H200.", "r²SCAN+rVV10 force constants by finite differences in the DFT code, 11 runs (111 to 127 atoms): 99 to 714 s each on 16 vCPUs (AMD EPYC).", "r²SCAN+rVV10 force constants by finite differences in the DFT code, 2 runs (3 to 16 atoms): 124 to 757 s each on 8 vCPUs (Intel Xeon)."]}